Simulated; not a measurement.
{"material": "amorphous Si₇₉Zr₁₆Al₅ oxynitride with 46% N", "family": "silicate glasses and oxynitrides", "design": {"base": "Si", "second": "Al", "second_percent": 5, "third": "Zr", "third_percent": 16, "fourth": null, "fourth_percent": 0, "nitrogen": 46}, "nominal_atomic_percent": {"Al": 1.92, "N": 28.35, "O": 33.28, "Si": 30.32, "Zr": 6.14}, "method": "One cell of this glass, which learned potentials quenched from the melt and DFT then relaxed. One cell's values scatter about the glass's. Springs kept the hot anions from pairing. So fast a quench leaves more disorder than a real glass has, and the composition may really crystallise or unmix. VASP then calculated the cells in r²SCAN+rVV10 at one k-point, without spin. A learned potential proposes how the ions follow a strain or a field, and directions in which it slides are pinned. That can leave one cell's modulus a fifth too high. The moduli are Voigt's averages, an upper bound. Neighbours are counted within 1.32 times the cation's usual distance to its three nearest anions, and their means are over the cations. The mean bond length averages each kind of bond's median. The formation energy is from the elements' crystals and molecules, with no correction. The electrons' responses are plain r²SCAN's. The spectrum is of independent electrons on a finer mesh, with the empty bands raised by HSE06's shift. Tauc's line is fitted where α is 30,000 to 200,000 per cm, and no gap is given where it ends well below the cells' lowest transitions. The index is at 633 nm, from ε∞ in a finite field, with that spectrum's dispersion.", "check_against_measurements": {"summary": "Against measurements on dense films and bulk glasses of oxides and oxynitrides, this method's mean error, and its root-mean-square error in a change, were: density 1% low and 5% (45 cases); Young's modulus 18% low and 21% (29 cases); index 1% high and 3% (34 cases); dielectric constant κ 3% low and 37% (76 cases); Tauc gap 13% low and 23% (31 cases, and 1 with no value). Over amorphous materials of all sorts, they were 1% high and 2% for 50 bond lengths, and 1% high and 13% for 53 coordination numbers. No formation energy or thermal conductivity was compared.", "properties": {"density": {"bar": "met", "least_change_taken_as_resolved": "12%"}, "Young's modulus": {"bar": "missed, with an error in a change of 21% (23% among films), against a bar of 11% and 64% for predicting no change", "least_change_taken_as_resolved": "26%"}, "refractive index": {"bar": "missed, with an error in a change of 4.1% among films, against a bar of 3.5% and 19% for predicting no change", "least_change_taken_as_resolved": "7%"}, "dielectric constant κ": {"bar": "missed, with an error in a change of 37% (45% among films), against a bar of 15% and 90% for predicting no change", "least_change_taken_as_resolved": "45%"}, "Tauc gap": {"bar": "missed, with an error in a change of 23%, against a bar of 9% and 39% for predicting no change", "least_change_taken_as_resolved": "26%"}, "mean bond length": {"bar": "missed, with an error in a change of 2.7% among films, against a bar of 2% and 22% for predicting no change", "least_change_taken_as_resolved": "4%"}, "mean coordination number": {"bar": "missed, with an error in a change of 13% (15% among films), against a bar of 10% and 69% for predicting no change", "least_change_taken_as_resolved": "17%"}}}, "atoms_in_the_cell": {"Al": 2, "N": 28, "O": 33, "Si": 30, "Zr": 6}, "density_g_per_cm3": 3.217, "youngs_modulus_gpa": 149.786, "mean_coordination": 4.263, "mean_bond_length_angstrom": 1.801, "formation_energy_ev_per_atom": -2.108, "bulk_modulus_gpa": 110.309, "shear_modulus_gpa": 58.8, "failures": [], "structure_from_the_learned_potential": {"cubic_cell_side_angstrom": 10.718, "positions_angstrom": {"Al": [[10.127, 1.155, 5.89], [3.024, 0.254, 9.954]], "N": [[1.265, 8.47, 7.525], [0.528, 5.319, 8.918], [10.4, 6.526, 0.103], [9.092, 1.94, 1.659], [7.224, 2.339, 3.32], [1.409, 8.142, 4.209], [7.253, 0.925, 8.58], [1.05, 1.79, 6.075], [9.638, 8.416, 2.152], [8.581, 10.378, 3.54], [7.601, 9.977, 0.649], [5.284, 5.843, 0.779], [3.177, 5.997, 2.989], [7.477, 6.035, 9.612], [4.013, 8.358, 8.138], [2.129, 0.87, 8.447], [2.518, 3.528, 4.504], [1.275, 2.811, 1.963], [6.544, 3.313, 7.852], [6.666, 8.578, 8.689], [5.669, 10.445, 4.345], [10.214, 10.001, 5.992], [5.385, 6.082, 7.618], [10.189, 10.689, 8.64], [4.94, 10.634, 9.797], [9.365, 7.697, 4.786], [3.151, 7.368, 5.703], [6.298, 1.716, 0.566]], "O": [[5.045, 10.273, 1.751], [7.365, 4.055, 0.895], [4.347, 3.805, 9.364], [5.315, 10.359, 7.101], [8.027, 6.423, 1.492], [8.957, 2.106, 6.745], [4.122, 8.428, 3.33], [4.55, 4.195, 6.043], [0.03, 2.703, 8.567], [2.145, 4.573, 0.245], [1.601, 4.177, 6.913], [5.763, 4.82, 3.231], [9.707, 4.814, 7.139], [6.685, 1.575, 5.825], [4.809, 2.332, 4.118], [5.641, 8.099, 5.839], [0.462, 1.349, 10.653], [6.785, 8.566, 2.774], [2.542, 6.799, 9.536], [2.322, 9.37, 10.045], [8.455, 4.814, 3.674], [10.669, 6.286, 2.759], [3.232, 1.792, 0.151], [3.676, 1.798, 6.402], [7.964, 6.603, 7.114], [0.173, 4.435, 4.771], [6.99, 4.586, 5.546], [9.909, 1.839, 4.29], [9.435, 8.375, 8.332], [7.652, 9.6, 6.022], [3.814, 3.744, 1.875], [2.504, 10.185, 5.943], [10.302, 3.917, 0.345]], "Si": [[0.529, 1.221, 9.01], [2.434, 8.282, 8.865], [7.008, 5.625, 0.496], [2.65, 3.048, 0.972], [10.618, 2.452, 1.003], [7.471, 2.545, 1.428], [9.594, 6.837, 1.497], [7.464, 1.976, 7.252], [4.518, 5.201, 2.22], [3.871, 2.951, 5.274], [6.844, 6.932, 8.282], [2.336, 0.92, 6.746], [8.939, 9.378, 5.067], [6.071, 1.379, 4.364], [4.475, 7.408, 6.756], [8.155, 9.322, 2.184], [5.383, 9.363, 3.047], [0.313, 4.106, 7.865], [0.595, 5.116, 10.537], [1.936, 8.645, 5.897], [5.259, 9.5, 8.511], [10.572, 7.795, 3.557], [10.528, 9.402, 7.598], [3.029, 7.394, 3.947], [5.891, 4.501, 6.867], [8.855, 1.341, 3.26], [7.039, 4.126, 3.908], [1.229, 3.373, 5.553], [6.019, 0.019, 0.539], [6.055, 9.681, 5.836]], "Zr": [[9.495, 6.373, 8.796], [5.543, 2.133, 9.38], [4.159, 5.668, 9.696], [8.982, 5.681, 5.434], [1.515, 4.585, 3.127], [8.237, 10.029, 9.284]]}}, "structure_relaxed_by_dft": {"cubic_cell_side_angstrom": 10.686, "positions_angstrom": {"Al": [[10.086, 1.147, 5.892], [3.004, 0.25, 9.934]], "N": [[1.271, 8.423, 7.513], [0.573, 5.296, 8.921], [10.304, 6.466, 0.1], [9.066, 1.902, 1.647], [7.194, 2.328, 3.29], [1.395, 8.119, 4.208], [7.191, 0.908, 8.566], [1.054, 1.771, 6.034], [9.604, 8.401, 2.139], [8.548, 10.337, 3.538], [7.553, 9.952, 0.648], [5.275, 5.859, 0.801], [3.144, 5.979, 2.963], [7.407, 6.011, 9.578], [4.014, 8.272, 8.143], [2.143, 0.852, 8.408], [2.497, 3.531, 4.455], [1.303, 2.707, 1.987], [6.502, 3.305, 7.834], [6.654, 8.554, 8.655], [5.633, 10.422, 4.331], [10.191, 9.958, 5.977], [5.402, 6.068, 7.542], [10.155, 10.658, 8.602], [4.901, 10.584, 9.778], [9.322, 7.671, 4.764], [3.139, 7.325, 5.683], [6.262, 1.733, 0.545]], "O": [[5.006, 10.269, 1.749], [7.366, 4.062, 0.911], [4.345, 3.91, 9.365], [5.254, 10.319, 7.08], [7.962, 6.45, 1.51], [8.931, 2.086, 6.774], [4.088, 8.406, 3.315], [4.559, 4.209, 5.964], [0.073, 2.697, 8.562], [2.077, 4.581, 0.403], [1.62, 4.17, 6.864], [5.736, 4.826, 3.241], [9.713, 4.79, 7.123], [6.661, 1.583, 5.804], [4.783, 2.327, 4.066], [5.622, 8.086, 5.797], [0.498, 1.294, 10.624], [6.739, 8.54, 2.763], [2.551, 6.769, 9.598], [2.298, 9.336, 10.033], [8.445, 4.786, 3.614], [10.633, 6.27, 2.755], [3.257, 1.825, 0.093], [3.678, 1.822, 6.367], [7.976, 6.554, 7.083], [0.154, 4.421, 4.732], [7.013, 4.543, 5.515], [9.831, 1.855, 4.307], [9.426, 8.325, 8.336], [7.624, 9.597, 6.024], [3.826, 3.726, 1.875], [2.526, 10.142, 5.925], [10.269, 3.853, 0.372]], "Si": [[0.547, 1.203, 8.977], [2.419, 8.229, 8.867], [6.981, 5.621, 0.507], [2.652, 3.03, 0.986], [10.616, 2.387, 1.02], [7.456, 2.537, 1.4], [9.539, 6.82, 1.502], [7.424, 1.965, 7.245], [4.501, 5.201, 2.213], [3.853, 2.963, 5.218], [6.847, 6.92, 8.224], [2.349, 0.919, 6.71], [8.905, 9.344, 5.06], [6.044, 1.384, 4.341], [4.471, 7.372, 6.712], [8.113, 9.296, 2.174], [5.343, 9.344, 3.035], [0.361, 4.097, 7.855], [0.57, 5.078, 10.541], [1.932, 8.611, 5.887], [5.238, 9.464, 8.491], [10.531, 7.789, 3.543], [10.497, 9.357, 7.582], [3.002, 7.367, 3.932], [5.891, 4.492, 6.816], [8.815, 1.331, 3.254], [7.025, 4.107, 3.867], [1.219, 3.361, 5.509], [5.978, 0.038, 0.53], [6.026, 9.67, 5.817]], "Zr": [[9.462, 6.312, 8.76], [5.451, 2.169, 9.347], [4.276, 5.805, 9.618], [9.007, 5.629, 5.376], [1.507, 4.573, 3.052], [8.21, 10.009, 9.266]]}}, "run_times": ["melt and quench on the learned potential PET-MAD-S 1.6, 6 runs (99 atoms): 2,876 to 6,557 s each on 4 vCPUs (AMD EPYC, Intel Xeon).", "r²SCAN+rVV10 relaxation in VASP, 6 runs (99 atoms): 186 to 415 s each on 16 vCPUs (AMD EPYC, Intel Xeon).", "r²SCAN response to a field in VASP, 4 runs (99 atoms): 745 to 1,683 s each on 16 vCPUs (AMD EPYC, Intel Xeon).", "r²SCAN+rVV10 force constants in VASP, 4 runs (99 atoms): 307 to 394 s each on 16 vCPUs (Intel Xeon).", "r²SCAN+rVV10 elastic constants in VASP, 5 runs (99 atoms): 519 to 635 s each on 16 vCPUs (AMD EPYC, Intel Xeon).", "HSE06 levels in VASP, 4 runs (99 atoms): 101 to 178 s each on 16 vCPUs (AMD EPYC, Intel Xeon).", "r²SCAN optical spectrum in VASP, 4 runs (99 atoms): 410 to 584 s each on 16 vCPUs (AMD EPYC, Intel Xeon).", "r²SCAN+rVV10 elastic constants in VASP, with no result: 1,055 s on 16 vCPUs (AMD EPYC)."]}